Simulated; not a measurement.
{"film": "amorphous In–Si oxide (In:Si = 5:1)", "defect": "one added H", "series": "Added H atoms in amorphous In–Si oxide (In:Si = 5:1), from site to site", "method": "Plane-wave PAW DFT in our DFT code, at the one k-point (¼, ¼, ¼) and at the film's own fixed lattice. r²SCAN found the structures, with the middle of a smooth cutoff at 330 eV in the searches and then at 540 eV. HSE06, DD-PBE0 and HISS are single points at those structures, at 510 eV. DD-PBE0 has 1/ε∞ = 0.274 of exact exchange, by the film's calculated ε∞, and HISS is a double range-separated hybrid. An even number of electrons was relaxed without spin, and then tested for a lower magnetic state in r²SCAN, but in the hybrids only at saddles with a narrow gap. \"HSE06, relaxed\" is no single point, but has each structure converged again in HSE06. At each charge DFT relaxed starting structures about the site, and for a full shell that stayed there a learned potential proposed more. The lowest form at the site was taken, which needn't be the lowest in the cell. Where hops were searched, it then settled, step by step, into any lower minimum that it reaches with its electrons kept, either over less than 0.2 eV or, if that minimum is no hop away, by a way no higher than its lowest hop. Values are for the settled form unless they say otherwise. H was searched throughout one sphere, of radius 3.5 Å about an O, so its forms lie at different places. At +1 it's a hydroxyl. At −1 it was searched as H⁻ on metal, and separately as a hydroxyl beside two electrons that metals trap within 4.2 Å of the H, and a level takes the lower of those in each method unless it says otherwise. That second search mostly began by drawing two metals together as the O between them made way, or by making room for a lone pair on any Sn, Sb or Ge. It had no learned potential, hops or settling, so how fast its form arises is unknown, and charge 0 wasn't started from it. A hop moves an O or H by over 1.5 Å to another site, or changes what an H is bonded to. It keeps any trapped electrons at every minimum and saddle on its way, and in r²SCAN has a barrier back of at least 0.15 eV. Its barrier is r²SCAN's highest saddle over the start, with no zero-point energy or correction for images. Where it has several, those within 0.1 eV of that one were tested too, and some lower ones, as where its prefactor is large. Its rate adds the waiting time over any of them that lengthens the wait by a quarter or more in some method. An untested one may still be the slowest. A rate is along that one way, and counts no time in any minimum but the start. A hop's end may fall further. A single hop may be undone, so these aren't the activation energies of diffusion. Climbing-image nudged elastic bands (NEBs) ran towards the likeliest neighbouring minima. A saddle was sought at each hump, and any that converged was relaxed down both sides, until saddles, or NEBs with no hump, joined the two ends, or a few rounds had run. The lowest hops found are given, with each sort of end in turn. Rates are from harmonic transition-state theory with quantum modes and no thermal expansion, times Skodje and Truhlar's tunnelling factor for a parabolic barrier. A prefactor is one saddle's rate divided by exp(−barrier/kT), so it includes the zero-point energy, which the barrier leaves out. Every method's rate has r²SCAN's prefactor, in which any other mode within 15 cm⁻¹ of zero counts as 15. The modes are the whole cell's, at the lower cutoff. Structures and charges are r²SCAN's. A metal counts as bonded to O and to H within 2.65 and 2.45 Å for In and 2.15 and 1.95 Å for Si. A bond to O is broken or made if it passes that by 0.15 Å on both sides. Coordinates are in Å from the O, the vacant site, the H or the middle of two H.", "film's_making": "The film is modelled by 6 cubic and periodic cells of 155 atoms, with no surface and no hydrogen of their own. They're fully oxidised (In at +3, Si at +4), so no cation dopes them, and they have no carriers. A learned potential cooled each from a melt, at 30 K/ps from 1,900 to 700 K, at no pressure. Its cations began mixed at random, and cells so small can't show whether they would separate. r²SCAN relaxed the cells to zero pressure, though a cube keeps a shear stress, mostly of 1 to 2 GPa, and aged them: it put a vacancy (neutral, and +2) or a proton at each O, or a hydride beside each metal atom, relaxed, undid that and relaxed again, and kept forms that were over 0.04 eV lower with no O–O or metal–metal bond. A wider search can still find lower ones. A sputtered or ALD film isn't made so, and its structure may differ.", "known_errors": "A random sample of defects was repeated, across some tens of amorphous oxides of In or Sn with various other cations. At the same structures, 55 r²SCAN barriers differed in VASP by 0.04 eV (root mean square; 5% of their mean). Against the RPA at the same structures, 227 barriers differed by 14% of their mean in r²SCAN, 8% in HSE06, 7% in DD-PBE0 and 18% in HISS (root mean squares). On average r²SCAN's were 7% lower, and HISS's 7% higher. The following tests are of the same methods in amorphous In–Ga–Zn oxides, and not in this film. At 34 sites r²SCAN's search was repeated with twice the effort and another seed. Of their 50 lowest barriers, 37 stayed within 0.05 eV. The rest moved by a median of 24%, and three several-fold, mostly as the defect began in another form. At the full cutoff and with opposite finite differences, 12 hops' r²SCAN prefactors moved by 0.08 of a decade (root mean square; 20%), but the harmonic approximation itself wasn't tested. Converged again in cells eight times as large, in r²SCAN at the lower cutoff, 61 barriers moved by 0.10 eV (root mean square; 12% of their mean), and most where the defect rearranges the film widely. Nine more had saddles whose filled level lay over r²SCAN's conduction edge or within 0.3 eV of it, and at least four of those ionised. Even with their electrons kept at the defect, the nine fell by 25% on average (17% in HSE06 at those structures), and two by over 75%. ", "lab_check": "Nothing that this method gives for defects in this film has been checked against measurements. Against six measured amorphous oxides with Sn or Mg, HSE06's gaps were on average 31% too narrow, and HISS's and DD-PBE0's 12 and 15% off (root mean squares). What follows is of the same method in oxides of In, Ga and Zn alone. We found no measurement of single hops in a film, or of H⁻'s, so only H⁺'s long-range diffusion was tested. For H⁺ in crystalline In₂O₃, HSE06's diffusivity at 450 °C was 6 times the measured one, within our bar of 30 times, but its activation energy was 44% (0.21 eV) too high, which misses our bar of 25%. In amorphous InGaZnO₄, HSE06's diffusivity (a geometric mean of eight cells) was off from four measured ones by a factor of 12 (from the logarithms' root mean square), within the bar of 30, being about 12 times too low at 100 °C and 19 times too high at 400. Its activation energy was 54% (0.44 eV) over the slope through those four, which misses the bar of 25%, and the other methods' were 46 to 68% over. The search was widened after the first comparison, in which HSE06 had a factor of 14 and 61%. The four are from one study, by way of a later paper's figure, of films rich in H whose ratio we took to be 1:1:1, and don't lie on one line: deuterium's slope up to 200 °C is 0.89 eV, and H's from 300 °C is 1.29. In crystalline ZnO, where we set no bar as measured slopes disagree, HSE06's diffusivity at 300 °C was about 85 times two measured ones, which traps may lower. Models of films' anneals and transistors' drift that were built on like calculations have missed their tests against measurements.", "cell": {"atoms": "In50 Si10 O95", "side_Å": 12.66, "film's_density_g/cm³": 6.14}, "site": "cell 4, site 80, an O that was chosen at random, apart from its cell's others", "charges": [{"charge": "+1", "start": {"hydrogen_is": "a hydroxyl", "hydrogen": [{"nearest_O_Å": 0.969, "next_O_Å": 2.21, "between_those_O_Å": 2.81, "nearest_O's_metals": "In at 2.19 Å (6 O), In at 2.27 Å (6 O), In at 2.30 Å (6 O)", "Bader_charge_e": 0.57}]}, "search": "15 relaxations at neighbouring places, 31 NEBs and 42 saddles", "hops": [{"hop": "the proton moves to another O", "saddles_on_the_way": 3, "at_the_highest": "H turns on its O", "H_moves_Å": [2.92], "film's_change": {"furthest_move": "In by 0.52 Å", "move_over_0.5_Å": "1 In", "bonds_broken": "1 In–O"}, "saddle": {"its_unstable_mode_moves_most": "H", "hydrogen": [{"nearest_O_Å": 0.969, "next_O_Å": 2.08, "between_those_O_Å": 2.99, "nearest_O's_metals": "In at 2.20 Å (6 O), In at 2.27 Å (6 O), In at 2.60 Å (6 O)", "Bader_charge_e": 0.56}], "atoms_within_3.5_Å_of_the_moving_H_xyz": "H 0.00 0.00 0.00; O 0.72 -0.06 -0.65; O -1.74 -0.60 0.98; In -1.52 -1.33 -1.02; In 2.10 0.51 1.06; O 0.77 -0.86 2.19; O 0.67 2.00 1.49; In -0.87 0.91 2.44; O -1.71 0.29 -2.31; In 1.82 -1.76 -1.50; O -0.23 -2.08 -2.64; O 3.24 -0.97 0.04; O -1.05 -3.27 -0.19; In -0.95 -2.22 2.48; O 2.86 1.98 -0.39", "imaginary_wavenumber_cm⁻¹": 231}, "end": {"hydrogen_is": "a hydroxyl", "hydrogen": [{"nearest_O_Å": 1.019, "next_O_Å": 1.57, "between_those_O_Å": 2.52, "nearest_O's_metals": "In at 2.19 Å (6 O), In at 2.24 Å (6 O), In at 2.48 Å (6 O)", "Bader_charge_e": 0.61}]}, "end_over_the_start_eV": {"r²SCAN": 0.43, "HSE06": 0.51, "DD-PBE0": 0.52, "HISS": 0.59}, "barrier_eV": {"r²SCAN": 0.61, "HSE06": 0.62, "DD-PBE0": 0.63, "HISS": 0.65, "HSE06, relaxed": 0.62}, "barrier's_range_across_methods": {"eV": 0.04, "percent_of_their_mean": 7}, "zero-point_change_eV": -0.03, "rates": {"100 °C": {"prefactor_THz": 24.0, "log10_of_the_rate_per_second": {"r²SCAN": 5.1, "HSE06": 5.0, "DD-PBE0": 4.9, "HISS": 4.6, "HSE06, relaxed": 4.9}, "range_in_decades": 0.6, "H's_rate_over_D's": 1.3}, "250 °C": {"prefactor_THz": 22.0, "log10_of_the_rate_per_second": {"r²SCAN": 7.5, "HSE06": 7.3, "DD-PBE0": 7.3, "HISS": 7.1, "HSE06, relaxed": 7.3}, "range_in_decades": 0.4, "H's_rate_over_D's": 1.2}, "400 °C": {"prefactor_THz": 21.0, "log10_of_the_rate_per_second": {"r²SCAN": 8.8, "HSE06": 8.7, "DD-PBE0": 8.6, "HISS": 8.4, "HSE06, relaxed": 8.6}, "range_in_decades": 0.3, "H's_rate_over_D's": 1.2}}, "notes": ["At the end, relaxing in HSE06 led to another structure, with a move of 1.2 Å, so that has no value."]}, {"hop": "the proton moves to another O", "saddles_on_the_way": 1, "H_moves_Å": [2.62], "film's_change": {"furthest_move": "In by 1.19 Å", "move_over_0.5_Å": "2 In and 2 O", "bonds_broken": "3 In–O", "bonds_made": "5 In–O"}, "saddle": {"its_unstable_mode_moves_most": "H", "hydrogen": [{"nearest_O_Å": 1.238, "next_O_Å": 1.27, "between_those_O_Å": 2.46, "nearest_O's_metals": "In at 2.19 Å (5 O), In at 2.44 Å (6 O), In at 2.45 Å (6 O), In at 2.55 Å (6 O)", "Bader_charge_e": 0.59}], "atoms_within_3.5_Å_of_the_moving_H_xyz": "H 0.00 0.00 0.00; O -0.79 0.20 0.93; O 0.84 -0.60 -0.73; In 0.14 -2.04 0.60; In -0.58 2.34 0.50; O 0.53 2.07 -1.32; O -1.07 0.26 -2.39; O 1.46 -1.11 2.15; O -1.87 -2.06 -0.56; O 1.19 1.87 1.78; In 2.81 0.08 -0.97; Si -0.76 1.87 -2.35; In 0.32 0.40 3.09; In 0.49 -1.01 -2.97; In -2.94 -1.15 1.10", "imaginary_wavenumber_cm⁻¹": 1231}, "end": {"hydrogen_is": "a hydroxyl", "hydrogen": [{"nearest_O_Å": 0.989, "next_O_Å": 1.69, "between_those_O_Å": 2.67, "nearest_O's_metals": "In at 2.13 Å (6 O), In at 2.21 Å (6 O), In at 2.30 Å (6 O)", "Bader_charge_e": 0.61}]}, "end_over_the_start_eV": {"r²SCAN": -0.39, "HSE06": -0.14, "DD-PBE0": -0.11, "HISS": 0.08, "HSE06, relaxed": -0.17}, "barrier_eV": {"r²SCAN": 0.86, "HSE06": 1.12, "DD-PBE0": 1.18, "HISS": 1.44}, "barrier's_range_across_methods": {"eV": 0.57, "percent_of_their_mean": 50}, "zero-point_change_eV": -0.2, "rates": {"100 °C": {"prefactor_THz": 43000.0, "log10_of_the_rate_per_second": {"r²SCAN": 5.0, "HSE06": 1.5, "DD-PBE0": 0.7, "HISS": -2.7}, "range_in_decades": 7.7, "H's_rate_over_D's": 4.4}, "250 °C": {"prefactor_THz": 8500.0, "log10_of_the_rate_per_second": {"r²SCAN": 7.6, "HSE06": 5.1, "DD-PBE0": 4.6, "HISS": 2.1}, "range_in_decades": 5.5, "H's_rate_over_D's": 3.0}, "400 °C": {"prefactor_THz": 3700.0, "log10_of_the_rate_per_second": {"r²SCAN": 9.1, "HSE06": 7.2, "DD-PBE0": 6.8, "HISS": 4.8}, "range_in_decades": 4.3, "H's_rate_over_D's": 2.4}}, "notes": ["At the saddle, relaxing in HSE06 led to another structure, with a move of 0.5 Å, so that has no value.", "Its prefactor is unusually large, as the modes are much softer at the saddle. The harmonic rate may be too high."]}, {"hop": "the proton moves to another O", "saddles_on_the_way": 4, "H_moves_Å": [4.28], "film's_change": {"furthest_move": "In by 1.21 Å", "move_over_0.5_Å": "1 In", "bonds_broken": "2 In–O", "bonds_made": "1 In–O"}, "saddle": {"its_unstable_mode_moves_most": "H", "hydrogen": [{"nearest_O_Å": 0.962, "next_O_Å": 2.27, "between_those_O_Å": 2.71, "nearest_O's_metals": "Si at 1.68 Å (4 O), In at 2.22 Å (5 O)", "Bader_charge_e": 0.58}], "atoms_within_3.5_Å_of_the_moving_H_xyz": "H 0.00 0.00 0.00; O 0.23 0.06 -0.93; O -1.74 1.42 0.34; Si 1.61 -0.74 -1.47; O -0.95 -2.08 0.66; In -1.15 1.67 -1.60; In 1.84 -0.62 1.72; In -2.46 -0.71 0.68; O 2.68 -0.47 -0.26; O 1.25 1.37 2.09; O 1.26 -2.32 -1.50; O -2.77 -0.69 -1.49; O -1.88 0.16 2.68; In -0.60 -3.22 -1.08; In -0.61 1.96 2.77; O 1.86 -0.19 -2.94", "imaginary_wavenumber_cm⁻¹": 394}, "end": {"hydrogen_is": "a hydroxyl", "hydrogen": [{"nearest_O_Å": 0.977, "next_O_Å": 1.95, "between_those_O_Å": 2.92, "nearest_O's_metals": "In at 2.15 Å (5 O), In at 2.17 Å (6 O), In at 2.33 Å (6 O)", "Bader_charge_e": 0.6}]}, "end_over_the_start_eV": {"r²SCAN": 0.01, "HSE06": 0.22, "DD-PBE0": 0.26, "HISS": 0.44, "HSE06, relaxed": 0.18}, "barrier_eV": {"r²SCAN": 0.96, "HSE06": 1.05, "DD-PBE0": 1.07, "HISS": 1.15, "HSE06, relaxed": 1.02}, "barrier's_range_across_methods": {"eV": 0.19, "percent_of_their_mean": 19}, "zero-point_change_eV": -0.04, "rates": {"100 °C": {"prefactor_THz": 170.0, "log10_of_the_rate_per_second": {"r²SCAN": 1.3, "HSE06": 0.1, "DD-PBE0": -0.2, "HISS": -1.3, "HSE06, relaxed": 0.4}, "range_in_decades": 2.6, "H's_rate_over_D's": 1.4}, "250 °C": {"prefactor_THz": 150.0, "log10_of_the_rate_per_second": {"r²SCAN": 5.0, "HSE06": 4.1, "DD-PBE0": 3.9, "HISS": 3.1, "HSE06, relaxed": 4.3}, "range_in_decades": 1.9, "H's_rate_over_D's": 1.4}, "400 °C": {"prefactor_THz": 140.0, "log10_of_the_rate_per_second": {"r²SCAN": 7.0, "HSE06": 6.3, "DD-PBE0": 6.2, "HISS": 5.5, "HSE06, relaxed": 6.5}, "range_in_decades": 1.5, "H's_rate_over_D's": 1.4}}}]}, {"charge": "−1", "start": {"hydrogen_is": "H on metal", "hydrogen": [{"nearest_O_Å": 2.471, "its_metals": "In at 1.75 Å (4 O), In at 2.09 Å (6 O)", "Bader_charge_e": -0.4}]}, "search": "22 relaxations at neighbouring places, 10 NEBs and 16 saddles", "ionising": "It can give electrons to the conduction band, as it becomes a hydroxyl. In r²SCAN the lowest such way found has its top 0.50 eV over the start. That is only an upper bound, and has no rate, since the band lies well over its true edge at this k-point. That way is lower than any hop that was found at this charge, so in r²SCAN it would probably ionise first.", "hops": [{"hop": "H moves among the metals", "saddles_on_the_way": 1, "H_moves_Å": [3.44], "film's_change": {"furthest_move": "In by 0.93 Å", "move_over_0.5_Å": "2 In and 3 O", "bonds_broken": "2 In–O", "bonds_made": "3 In–O"}, "saddle": {"its_unstable_mode_moves_most": "H", "hydrogen": [{"nearest_O_Å": 2.331, "its_metals": "In at 1.83 Å (5 O), In at 2.13 Å (5 O)", "Bader_charge_e": -0.41}], "atoms_within_3.5_Å_of_the_moving_H_xyz": "H 0.00 0.00 0.00; In -0.33 0.95 1.53; In 1.87 -1.01 -0.15; O -2.00 -0.02 -1.20; O 1.87 0.36 1.43; O 0.50 -1.41 -1.97; O -2.10 -1.02 1.34; In -0.83 0.11 -2.80; O 2.64 0.69 -1.33; O -2.02 2.11 1.17; In -2.33 -2.08 -0.64; In 2.47 2.10 0.24; O 0.84 2.97 1.30; In -3.35 0.76 0.17", "imaginary_wavenumber_cm⁻¹": 182}, "end": {"hydrogen_is": "H on metal", "hydrogen": [{"nearest_O_Å": 2.527, "its_metals": "In at 1.96 Å (5 O), In at 2.25 Å (5 O)", "Bader_charge_e": -0.49}]}, "end_over_the_start_eV": {"r²SCAN": 0.59, "HSE06": 0.5, "DD-PBE0": 0.49, "HISS": 0.43, "HSE06, relaxed": 0.53}, "barrier_eV": {"r²SCAN": 0.91, "HSE06": 0.78, "DD-PBE0": 0.76, "HISS": 0.68, "HSE06, relaxed": 0.81}, "barrier's_range_across_methods": {"eV": 0.22, "percent_of_their_mean": 28}, "zero-point_change_eV": 0.0, "rates": {"100 °C": {"prefactor_THz": 2.9, "log10_of_the_rate_per_second": {"r²SCAN": 0.2, "HSE06": 1.9, "DD-PBE0": 2.1, "HISS": 3.2, "HSE06, relaxed": 1.6}, "range_in_decades": 3.0, "H's_rate_over_D's": 1.4}, "250 °C": {"prefactor_THz": 3.0, "log10_of_the_rate_per_second": {"r²SCAN": 3.7, "HSE06": 4.9, "DD-PBE0": 5.1, "HISS": 5.9, "HSE06, relaxed": 4.7}, "range_in_decades": 2.1, "H's_rate_over_D's": 1.3}, "400 °C": {"prefactor_THz": 3.0, "log10_of_the_rate_per_second": {"r²SCAN": 5.7, "HSE06": 6.6, "DD-PBE0": 6.8, "HISS": 7.4, "HSE06, relaxed": 6.4}, "range_in_decades": 1.7, "H's_rate_over_D's": 1.3}}}]}], "note_on_the_runs": "A run of rough relaxations has up to four, with the time of all and the steps of the longest.", "run_times": ["rough r²SCAN relaxations of a search, in our DFT code, 10 runs (156 atoms): 150 to 1,309 s each on 4 vCPUs (AMD EPYC, Intel Xeon).", "rough r²SCAN bands, with their saddles and descents, in our DFT code, 41 runs (156 atoms): 281 to 8,339 s each on 4 vCPUs (AMD EPYC, AMD EPYC 9755, Intel Xeon).", "r²SCAN saddle search and single point, in our DFT code, 5 runs (156 atoms): 173 to 274 s each on 8 vCPUs (AMD EPYC, AMD EPYC 9755).", "single points in HSE06, DD-PBE0, HISS, with the search for lower states, in our DFT code, 8 runs (156 atoms): 35 to 42 s each on one H100.", "HSE06 saddle search and single point, in our DFT code, 4 runs (156 atoms): 26 to 63 s each on one H100.", "r²SCAN relaxation and single point, in our DFT code, 4 runs (156 atoms): 157 to 208 s each on 8 vCPUs (AMD EPYC, AMD EPYC 9755).", "HSE06 relaxation and single point, in our DFT code, 4 runs (156 atoms): 20 to 26 s each on one H100.", "the whole cell's rough r²SCAN force constants, by finite differences, in our DFT code, 8 runs (156 atoms): 135 to 182 s each on one H100.", "single points in r²SCAN, HSE06, DD-PBE0, HISS, with the search for lower states, in our DFT code, 3 runs (156 atoms): 36 to 49 s each on one H100."]}